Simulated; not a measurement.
{"formula": "K2EuBe2F8", "space_group": "R-3m", "property": "refractive index and optical absorption", "method": {"name": "r²SCAN by independent particles, moved to HSE06's gap, without excitons, local fields, phonons or spin–orbit coupling", "program": "dft", "known_error": "We have no test on magnets, and in our tests on 54 other crystals with direct gaps over 1.2 eV, it missed the refractive index measured below the gap by 3% on average."}, "notes": ["The onsets share the error of HSE06's gap. In our tests on three rock-salt chalcogenides of divalent europium, HSE06's gap was 1 to 1.5 eV narrower than the measured one, and we have no test on its other compounds.", "The remaining notes are on the crystal's structure and ground state.", "r²SCAN can make the volume of a compound of divalent Eu 5% too small.", "r²SCAN puts europium's filled 4f states too high, so the real gap may be much wider than r²SCAN's.", "r²SCAN can choose the wrong magnetic order, or give one to a crystal that really has none."], "caution": "Some of these results are doubtful; see the notes after them.", "values": {"refractive_index_at_long_wavelengths": 1.44, "electronic_permittivity": 2.07, "refractive_index_at_589_nm": 1.45, "refractive_index_at_589_nm_by_polarisation": {"across c": 1.44, "along c": 1.45}, "birefringence_at_long_wavelengths": 0.005, "birefringence_at_589_nm": 0.004, "abbe_number": 69, "onset_of_direct_absorption_at_1_per_μm_eV": 4.94, "onset_above_band_gap_eV": 1.14, "onset_of_direct_absorption_at_10_per_μm_eV": 5.74, "direct_absorption_at_589_nm_per_μm": 0, "efficiency_of_an_ideal_solar_cell_0.5_μm_thick_by_direct_absorption_percent": 0.0}, "structure": {"cell": {"a": 5.371, "c": 20.471}, "sites": [["K", "6c", 0, 0, 0.2018], ["Eu", "3a", 0, 0, 0], ["Be", "6c", 0, 0, 0.4027], ["F", "6c", 0, 0, 0.3274], ["F", "18h", 0.1575, 0.8425, 0.5726]], "relaxed_in": "r²SCAN", "starting_structure": "a calculated one from the Open Quantum Materials Database"}, "ground_state": {"method": "r²SCAN", "program": "dft", "energy_above_hull_meV_per_atom": 0, "magnetic_order": "ferromagnetic", "kind_of_order_is_decided_in_this_method": false}, "notes_on_the_results": {"notes": ["Every transition is moved up by 2.38 eV, which makes the least direct gap 3.80 eV, as in HSE06. That is also its band gap, to within 0.02 eV.", "The transition across r²SCAN's least direct gap, at Γ, is weak: its Kane energy 2|p|²/m is 0.02 eV, as a mean over polarisations (0.03 across c and 0.00 along c). That is summed over the 2 transitions within about 0.03 eV of the lowest. No transition at that point up to 3.0 eV higher has a mean Kane energy of 1 eV.", "Direct absorption that is under 1 per μm, but can still matter in a thick piece, begins at the least direct gap of 3.80 eV.", "The polarisations' onsets lie close together: their spread, from where one reaches 1 per μm to where all do, is 0.07 eV.", "Up to 11 eV, the mean ε₂, smoothed by 0.1 eV, has peaks of 0.48 at 5.8 eV and 0.39 at 7.0 eV.", "The shift exceeds the gap that it corrects, so the strength of the absorption near the edge is uncertain. Where that absorption is strong, the index is uncertain too, even at long wavelengths. In a magnet one shift for all transitions is crude, and those within an ion's own shell, which colour many such crystals, are missing. r²SCAN misplaces the f levels of Eu, so the transitions from or to them are unreliable.", "The remaining notes are on the crystal's structure and ground state.", "The magnetic order is undecided, since the lowest states are too close to rank with confidence.", "The gap depends on the order: in r²SCAN and on the same k-points, another state, with opposed spins and no net moment, has a gap that is 0.12 eV wider."]}, "run_times": {"this_property": ["HSE06 single point with band energies (13 atoms, 49 k-points, bands at 3 k-points, spin-polarised): 31 s on 16 vCPUs (Intel Xeon).", "r²SCAN single point with independent-particle optics (13 atoms, 242 k-points, 121-point k-mesh for the optics, 101 bands, k·p interpolation between the k-points, spin-polarised): 75 s on 4 vCPUs (Intel Xeon).", "r²SCAN single point with independent-particle optics (13 atoms, 242 k-points, 1 k-point for the optics, 30 empty bands, spin-polarised): 60 s on 4 vCPUs (Intel Xeon).", "Together these used 17 vCPU-minutes."]}}